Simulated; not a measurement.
{"property": "hyperfine couplings of a paramagnetic defect, as ESR and ENDOR would see them", "host": "α-Al₂O₃", "formula": "Al2O3", "defect": "N on a site of O", "symbol": "N_O", "charge": 0, "spin_S": "1/2", "method": "Every coupling is calculated by DFT, and not measured, in the plane-wave PAW program VASP 6.6.1 (a patched build), with the tensors as in Szász, Hornos, Marsman and Gali (Phys. Rev. B 88, 075202). Each is under its method's name: the screened hybrid HSE06; DD-PBE0, an unscreened hybrid with a share of 1/ε∞ = 0.322 of exact exchange (with ε∞ from r²SCAN in our DFT code); the meta-GGA r²SCAN; or the GGA PBEsol. With less exact exchange a trapped carrier tends to spread further. The cell has 190 sites, on r²SCAN's lattice from our DFT code, with the Γ point alone, a cutoff of 400 eV and the PAW files Al_GW, N and O. The starting structure and the spin came from an earlier search over sites, shapes and spins, in r²SCAN and HSE06 in our DFT code. HSE06 relaxed it at that spin, aiming at forces under 0.05 eV/Å. Each method was then made self-consistent at that one structure and spin, from HSE06's orbitals. The contact term includes VASP's perturbative term for the core's polarisation at N and O, which VASP finds with a GGA's potential in every method. It leaves out the frozen core's polarisation at Al. The calculation is scalar-relativistic, with no spin–orbit coupling, and so has no g shift and no orbital term. It has no vibrations either. Nuclear spins, moments and abundances are from EasySpin's table, after Stone (IAEA INDC(NDS)-0658 and 0650).", "lab_check": "For nuclei other than transition-metal guests' own, the method passed its check against 73 measured couplings of 45 centres: HSE06's median error in a coupling's size was 7%, with 65 within 30%. DD-PBE0's was 7%, r²SCAN's 10% and PBEsol's 19%. HSE06's median error in 16 measured quadrupole couplings' sizes was 8%, and 58 of 71 centres had the point group of their source's model. Signs weren't checked, and many of the measured values were read from abstracts or from others' tables. Another 8 measured centres have no finished calculation.", "known_error": "In tests in HSE06 on a few centres, the largest coupling of the atom with the most spin changed by up to 7% in a cell twice as large (5 centres, in SiC, AlN, Si₃N₄ and HfO₂), by up to 3% with a higher cutoff and finer grids (9 centres), and by under 1% when relaxed further (10). In the first two of those tests, weaker couplings changed by up to 11% and 6%. All of those were at the Γ point. For five more centres in smaller cells of InGaZnO₄, In₂O₃ and ZnO, three of them at a mean-value point, the higher cutoff and finer grids changed none by over 4%. In narrower gaps the spin reaches further, and the errors are larger: for Se⁺ in Si, in PBEsol, 512 sites on a mesh changed the nearest Si's coupling by about 20%, and a weaker one by over a factor of two. Each PAW file was tested on a few small radicals or free ions, against all-electron X2C in PySCF in the same functional, with the coupling's operator by our own code. Each isotope below has VASP's error in a for the worst test with s-like spin, and for the worst with pure p or d spin, whose a comes from polarisation alone, where there was such a test. Those errors are percentages of the all-electron HSE06 value, and a positive one lies on the side away from zero. With p or d spin, much of r²SCAN's and PBEsol's difference from HSE06 in a is this error in the core's treatment, so b and the atoms' spins compare the functionals more fairly. The field gradients weren't tested in that way. Quadrupole couplings of B, Zn, Ga, Ge and In may be somewhat off. Searching 61 defects again, with three times the random moves, found a lower state at 7 of their 183 stable charges (4%).", "definitions": "Couplings are for H = S·A·I, with the state's whole spin S, and include the sign of the isotope's magnetic moment. The isotropic part a is the contact term. The axial part b is half of the dipolar principal value of largest size, so an axial tensor has a + 2b along its axis and a − b across it. At g = 2, 28.0 MHz splits a line by 1 mT. Vzz is the electric field gradient's principal value of largest size, and η is |Vxx − Vyy|/|Vzz|. In the methods other than HSE06, b and Vzz are from the principal values whose axes lie nearest to HSE06's. An atom's spin is the net spin, in electrons, of all the space that is nearer to it than to any other atom, so a vacancy's is shared among its neighbours. The parts by angular momentum are those within its PAW sphere, which misses much of a diffuse orbital and can take in some of a neighbour's. Places are in Å from the defect's middle. They and the axes are in the Cartesian frame of the primitive cell below. A small v is a vacancy.", "notes": ["The quadrupole coupling of Al may be somewhat too small, through its PAW file."], "structure_in_HSE06": {"in_words": "One N lies on a 4-fold site of O, with 4 Al at 1.89 to 2.02 Å.", "atoms_as_element_x_y_z_spin": ["N 0.00 0.00 0.00 0.82", "Al -0.75 -1.50 -0.88 0.00", "Al 1.67 -0.10 0.89 0.00", "Al -0.81 1.29 -1.32 0.01", "Al -0.71 1.35 1.33 0.01", "O -2.23 1.32 0.00 0.00", "O -0.03 2.59 0.01 0.00"]}, "spin_on_all_atoms_by_element": {"HSE06": {"Al": 0.04, "N": 0.82, "O": 0.15}, "DD-PBE0": {"Al": 0.03, "N": 0.83, "O": 0.14}, "r²SCAN": {"Al": 0.03, "N": 0.8, "O": 0.17}, "PBEsol": {"Al": 0.04, "N": 0.74, "O": 0.22}}, "isotopes": {"¹⁴N": {"I": "1", "γ/2π_MHz/T": 3.078, "Q_barn": 0.02044, "natural_abundance_percent": 99.632, "tests_on_radicals": {"with s-like spin": {"all_electron_a_in_HSE06_MHz": 127, "VASP's_error_percent": {"HSE06": 2, "r²SCAN": 13, "PBEsol": 5}}, "with pure p spin": {"all_electron_a_in_HSE06_MHz": 26.2, "VASP's_error_percent": {"HSE06": 6, "r²SCAN": 67, "PBEsol": 22}}, "VASP's_error_in_b_in_HSE06_percent": 3}}, "¹⁷O": {"I": "5/2", "γ/2π_MHz/T": -5.774, "Q_barn": -0.0256, "natural_abundance_percent": 0.038, "tests_on_radicals": {"with s-like spin": {"all_electron_a_in_HSE06_MHz": -275, "VASP's_error_percent": {"HSE06": 3, "r²SCAN": 15, "PBEsol": 6}}, "with pure p spin": {"all_electron_a_in_HSE06_MHz": -58.8, "VASP's_error_percent": {"HSE06": 5, "r²SCAN": 69, "PBEsol": 19}}, "VASP's_error_in_b_in_HSE06_percent": 2}}, "²⁷Al": {"I": "5/2", "γ/2π_MHz/T": 11.103, "Q_barn": 0.1466, "natural_abundance_percent": 100.0, "tests_on_radicals": {"with s-like spin": {"all_electron_a_in_HSE06_MHz": 640, "VASP's_error_percent": {"HSE06": -1, "r²SCAN": -5, "PBEsol": 0}}, "with pure p spin": {"all_electron_a_in_HSE06_MHz": -118, "VASP's_error_percent": {"HSE06": 4, "r²SCAN": 11, "PBEsol": -4}}, "VASP's_error_in_b_in_HSE06_percent": 0}}}, "about_the_shells": "No symmetry was imposed on the runs. The approximate point group has those of the crystal's operations that keep the nearby atoms within 0.07 Å (0.2 Å in a flexible network, if its bonds match), and the main spins and their couplings within 15%, in HSE06 or on a mesh if one was run. Spins and tensors are averaged over it, since the supercell and its k-point often have less symmetry than the defect. Where they split like nuclei by more than that, the group found is too low. A shell is the nuclei of one element that lie about as far from the defect's middle and whose principal values match within about 5% of the largest, by symmetry or by chance. Its values are their mean, and its place, neighbours and axis are those of one of them. Only the defect's own atoms, those with the most spin and the most strongly coupled are given, and none that lies nearly as close to the defect's image in the next cell. The values are for one frozen structure, whose spin can be gathered on fewer atoms than ESR finds. A real centre that hops or tunnels between like distortions shows their average, and one on another of the host's sites may differ.", "approximate_point_group": "C2", "shells": [{"nucleus": "¹⁴N", "count": 1, "role": "the defect's own and the one with the most spin in HSE06", "place_Å": "0.00 0.00 0.00", "neighbours": "4 Al at 1.89 to 2.02 Å", "spin_on_each_atom": {"HSE06": 0.817, "DD-PBE0": 0.83, "r²SCAN": 0.803, "PBEsol": 0.742}, "spin_in_its_sphere_in_HSE06": {"s": 0.017, "p": 0.525}, "isotropic_a_MHz": {"HSE06": 19.0, "DD-PBE0": 20.1, "r²SCAN": 43.1, "PBEsol": 15.7}, "core's_part_of_a_in_HSE06_MHz": -37.3, "axial_b_MHz": {"HSE06": 38.3, "DD-PBE0": 38.7, "r²SCAN": 38.3, "PBEsol": 34.7}, "principal_values_in_HSE06_MHz": [95.7, -19.3, -19.2], "axis_of_b_in_HSE06": "-0.59 -0.34 0.73", "quadrupole_coupling_eQVzz/h_MHz": {"HSE06": 6.2, "DD-PBE0": 6.28, "r²SCAN": 6.11, "PBEsol": 5.65}, "η_in_HSE06": 0.08}, {"nucleus": "¹⁷O", "count": 2, "place_Å": "-1.64 -0.07 2.13", "from_the_nearest_atom_with_the_most_spin_Å": 2.69, "neighbours": "4 Al at 1.86 to 2.02 Å", "spin_on_each_atom": {"HSE06": 0.038, "DD-PBE0": 0.036, "r²SCAN": 0.042, "PBEsol": 0.051}, "spin_in_its_sphere_in_HSE06": {"s": 0.002, "p": 0.031}, "isotropic_a_MHz": {"HSE06": -14.5, "DD-PBE0": -15.2, "r²SCAN": -16.3, "PBEsol": -10.8}, "core's_part_of_a_in_HSE06_MHz": 5.12, "axial_b_MHz": {"HSE06": -6.65, "DD-PBE0": -6.32, "r²SCAN": -7.4, "PBEsol": -8.34}, "principal_values_in_HSE06_MHz": [-27.8, -7.81, -7.8], "axis_of_b_in_HSE06": "-0.63 0.06 0.78", "quadrupole_coupling_eQVzz/h_MHz": {"HSE06": 2.41, "DD-PBE0": 2.41, "r²SCAN": 2.3, "PBEsol": 2.26}, "η_in_HSE06": 0.54}, {"nucleus": "²⁷Al", "count": 2, "place_Å": "-0.75 -1.50 -0.88", "from_the_nearest_atom_with_the_most_spin_Å": 1.89, "neighbours": "5 O at 1.86 to 2.00 Å and 1 N at 1.89 Å", "spin_on_each_atom": {"HSE06": 0.003, "DD-PBE0": 0.003, "r²SCAN": 0.001, "PBEsol": 0.003}, "spin_in_its_sphere_in_HSE06": {"s": -0.002, "p": -0.003, "d": 0.002}, "isotropic_a_MHz": {"HSE06": -20.3, "DD-PBE0": -20.9, "r²SCAN": -22.3, "PBEsol": -18.6}, "axial_b_MHz": {"HSE06": 1.7, "DD-PBE0": 1.71, "r²SCAN": 1.44, "PBEsol": 1.5}, "principal_values_in_HSE06_MHz": [-22.1, -21.9, -16.9], "axis_of_b_in_HSE06": "0.19 0.67 0.72", "quadrupole_coupling_eQVzz/h_MHz": {"HSE06": -5.78, "DD-PBE0": -5.8, "r²SCAN": -5.77, "PBEsol": -5.9}, "η_in_HSE06": 0.42}, {"nucleus": "²⁷Al", "count": 2, "place_Å": "-0.71 1.35 1.33", "from_the_nearest_atom_with_the_most_spin_Å": 2.02, "neighbours": "5 O at 1.84 to 2.02 Å and 1 N at 2.02 Å", "spin_on_each_atom": {"HSE06": 0.012, "DD-PBE0": 0.012, "r²SCAN": 0.011, "PBEsol": 0.012}, "spin_in_its_sphere_in_HSE06": {"s": 0.001, "p": 0.004, "d": 0.003}, "isotropic_a_MHz": {"HSE06": 5.43, "DD-PBE0": 5.59, "r²SCAN": 4.09, "PBEsol": 6.52}, "axial_b_MHz": {"HSE06": 3.76, "DD-PBE0": 3.8, "r²SCAN": 3.49, "PBEsol": 3.43}, "principal_values_in_HSE06_MHz": [12.9, 1.69, 1.64], "axis_of_b_in_HSE06": "-0.31 0.72 0.63", "quadrupole_coupling_eQVzz/h_MHz": {"HSE06": -3.0, "DD-PBE0": -2.97, "r²SCAN": -2.99, "PBEsol": -3.25}, "η_in_HSE06": 0.9}, {"nucleus": "¹⁷O", "count": 2, "place_Å": "-2.40 -1.57 -0.01", "from_the_nearest_atom_with_the_most_spin_Å": 2.87, "neighbours": "4 Al at 1.86 to 1.97 Å", "spin_on_each_atom": {"HSE06": 0.012, "DD-PBE0": 0.011, "r²SCAN": 0.013, "PBEsol": 0.016}, "spin_in_its_sphere_in_HSE06": {"s": 0.001, "p": 0.01}, "isotropic_a_MHz": {"HSE06": -3.4, "DD-PBE0": -3.63, "r²SCAN": -3.92, "PBEsol": -2.17}, "core's_part_of_a_in_HSE06_MHz": 1.68, "axial_b_MHz": {"HSE06": -2.4, "DD-PBE0": -2.29, "r²SCAN": -2.7, "PBEsol": -2.89}, "principal_values_in_HSE06_MHz": [-8.19, -1.01, -0.99], "axis_of_b_in_HSE06": "0.89 0.46 0.08", "quadrupole_coupling_eQVzz/h_MHz": {"HSE06": 2.38, "DD-PBE0": 2.38, "r²SCAN": 2.27, "PBEsol": 2.24}, "η_in_HSE06": 0.5}, {"nucleus": "¹⁷O", "count": 2, "place_Å": "0.92 -1.35 2.19", "from_the_nearest_atom_with_the_most_spin_Å": 2.73, "neighbours": "4 Al at 1.85 to 1.98 Å", "spin_on_each_atom": {"HSE06": 0.011, "DD-PBE0": 0.01, "r²SCAN": 0.013, "PBEsol": 0.017}, "spin_in_its_sphere_in_HSE06": {"p": 0.009}, "isotropic_a_MHz": {"HSE06": -2.07, "DD-PBE0": -2.22, "r²SCAN": -2.47, "PBEsol": -1.18}, "core's_part_of_a_in_HSE06_MHz": 1.56, "axial_b_MHz": {"HSE06": -2.3, "DD-PBE0": -2.16, "r²SCAN": -2.66, "PBEsol": -3.12}, "principal_values_in_HSE06_MHz": [-6.67, 0.23, 0.22], "axis_of_b_in_HSE06": "0.49 -0.44 0.75", "quadrupole_coupling_eQVzz/h_MHz": {"HSE06": 2.49, "DD-PBE0": 2.5, "r²SCAN": 2.36, "PBEsol": 2.26}, "η_in_HSE06": 0.45}, {"nucleus": "²⁷Al", "count": 2, "place_Å": "-3.13 -0.07 3.49", "from_the_nearest_atom_with_the_most_spin_Å": 4.69, "neighbours": "6 O at 1.85 to 2.02 Å", "spin_on_each_atom": {"HSE06": 0.003, "DD-PBE0": 0.002, "r²SCAN": 0.003, "PBEsol": 0.003}, "spin_in_its_sphere_in_HSE06": {"p": 0.001, "d": 0.001}, "isotropic_a_MHz": {"HSE06": 2.86, "DD-PBE0": 2.72, "r²SCAN": 3.57, "PBEsol": 3.92}, "axial_b_MHz": {"HSE06": 0.73, "DD-PBE0": 0.7, "r²SCAN": 0.81, "PBEsol": 0.91}, "principal_values_in_HSE06_MHz": [4.33, 2.14, 2.11], "axis_of_b_in_HSE06": "0.73 0.01 -0.68", "quadrupole_coupling_eQVzz/h_MHz": {"HSE06": 2.64, "DD-PBE0": 2.66, "r²SCAN": 2.53, "PBEsol": 2.55}, "η_in_HSE06": 0.35}, {"nucleus": "¹⁷O", "count": 2, "place_Å": "0.18 -2.85 -0.01", "from_the_nearest_atom_with_the_most_spin_Å": 2.86, "neighbours": "4 Al at 1.85 to 1.97 Å", "spin_on_each_atom": {"HSE06": 0.003, "DD-PBE0": 0.003, "r²SCAN": 0.004, "PBEsol": 0.005}, "spin_in_its_sphere_in_HSE06": {"p": 0.003}, "isotropic_a_MHz": {"HSE06": -0.52, "DD-PBE0": -0.53, "r²SCAN": -0.56, "PBEsol": -0.32}, "core's_part_of_a_in_HSE06_MHz": 0.47, "axial_b_MHz": {"HSE06": -0.93, "DD-PBE0": -0.88, "r²SCAN": -1.03, "PBEsol": -1.15}, "principal_values_in_HSE06_MHz": [-2.37, 0.43, 0.39], "axis_of_b_in_HSE06": "-0.18 0.97 0.15", "quadrupole_coupling_eQVzz/h_MHz": {"HSE06": 2.48, "DD-PBE0": 2.49, "r²SCAN": 2.37, "PBEsol": 2.33}, "η_in_HSE06": 0.41}], "agreement_between_methods": {"about": "Each is against HSE06. The overlap is 1 − Σ|s − s′|/Σ(|s| + |s′|) over all atoms, and is 1 where their spins are the same. The counts and the mean are over the shells above that have a principal value of 5 MHz or more in HSE06, and the mean is of the changes' sizes, in the principal value whose axis lies nearest to that of HSE06's largest.", "DD-PBE0": {"overlap_of_the_atoms'_spins": 0.99, "shells_with_the_same_sign_of_a": "6 of 6", "same_strongest_shell": true, "mean_change_in_the_largest_principal_value_percent": 2}, "r²SCAN": {"overlap_of_the_atoms'_spins": 0.98, "shells_with_the_same_sign_of_a": "6 of 6", "same_strongest_shell": true, "mean_change_in_the_largest_principal_value_percent": 15}, "PBEsol": {"overlap_of_the_atoms'_spins": 0.92, "shells_with_the_same_sign_of_a": "6 of 6", "same_strongest_shell": true, "mean_change_in_the_largest_principal_value_percent": 6}}, "host_crystal": {"space_group": "R-3c", "primitive_cell_Å": ["-4.7596 0.0000 0.0000", "2.3798 -4.1219 0.0000", "-2.3798 1.3740 4.3321"], "supercell_matrix": [[-2, -3, -1], [0, 2, -1], [3, 0, -1]], "nearest_image_Å": 12.7}, "run_times": ["a rough start in PBEsol or PBEsol+U, an HSE06 relaxation, and the couplings in HSE06 and then in the three other methods, in VASP (190 atoms): 3,115 s on 16 vCPUs (AMD EPYC)."]}